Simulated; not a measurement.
{"formula": "Cu4Ag", "space_group": "Pmmn", "property": "plasma frequency and Fermi velocity", "method": {"name": "r²SCAN", "program": "The DFT code and BoltzTraP2 26.3.1", "known_error": "In our tests on 28 metals, its plasma frequencies missed the measured ones by 13% in the median and were mostly too high, most of all in the magnets Fe and FeSn, at 1.7 and 2.6 times the measured."}, "notes": ["BoltzTraP2 interpolated the bands from 13328 irreducible k-points. The sums over the Fermi surface are at 300 K, without spin–orbit coupling. The plasma frequency is Drude's, unscreened. All electrons are taken to have one mean free path λ, which isn't calculated. Correlations that make electrons heavier are left out."], "structure": {"origin_choice": 2, "cell": {"a": 2.706, "b": 3.312, "c": 14.164}, "sites": [["Cu", "2a", 0.25, 0.25, 0.0455], ["Cu", "2a", 0.25, 0.25, 0.2281], ["Cu", "2a", 0.25, 0.25, 0.6827], ["Cu", "2a", 0.25, 0.25, 0.8635], ["Ag", "2a", 0.25, 0.25, 0.4315]], "relaxed_in": "r²SCAN", "starting_structure": "a calculated one from the Open Quantum Materials Database"}, "values": {"plasma_frequency_eV": 8.39, "rms_fermi_velocity_1e5_m_per_s": 11.1, "resistivity_times_mean_free_path_1e-16_ohm_m2": 7.92, "lowest_plasma_frequency_eV": 8.04, "highest_plasma_frequency_eV": 8.62, "resistivity_times_mean_free_path_along_best_axis_1e-16_ohm_m2": 7.48, "resistivity_times_mean_free_path_along_worst_axis_1e-16_ohm_m2": 8.97}, "ground_state": {"method": "r²SCAN", "program": "dft", "energy_above_hull_meV_per_atom": 54, "magnetic_order": "none"}, "notes_on_the_results": {"notes": ["The plasma frequency is 8.62 eV along b, 8.50 along a and 8.04 along c, with a root mean square of 8.39. On their own k-mesh, these sums have 0.28 states per eV and atom at the Fermi level.", "The resistivity times λ is 7.48 × 10⁻¹⁶ Ω m² along b, 7.49 along a and 8.97 along c, with a harmonic mean of 7.92."]}, "run_times": {"this_property": ["r²SCAN single point with band energies, 36 runs (10 atoms, 352 k-points): from 12 s (bands at 741 k-points) to 40 s (bands at 320 k-points) on 16 vCPUs, summing to 14 min.", "BoltzTraP2, band interpolation and Boltzmann transport, 4 runs (10 atoms): from 15 s (9 bands, 126 irreducible k-points) to 37 s (10 bands, 1,924 irreducible k-points) on 4 vCPUs (AMD EPYC), summing to 85 s.", "BoltzTraP2, band interpolation and Boltzmann transport, 2 runs (10 atoms, 10 bands): 87 s (4,900 irreducible k-points) and 8.9 min (13,328 irreducible k-points) on 32 vCPUs (AMD EPYC).", "Together these used 9.4 vCPU-hours."]}}